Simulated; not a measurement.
{"formula": "Sr3Ni2Rh7", "space_group": "R-3m", "property": "magnetocrystalline anisotropy and orbital moments", "method": {"name": "r²SCAN with spin–orbit coupling, in the projected form, by second variation, summed by tetrahedra", "program": "dft", "known_error": "On 20 ferromagnetic metals in our tests, given their measured structures and orders, it had the measured easy direction for 16 and the anisotropy constant within a factor of two for 10, but another order can reverse its sign. r²SCAN has no unique form for spins that can tilt. On 60 random magnets with small cells, in the DFT code but with smearing, older PAW data and coarser k-meshes, the spin–orbit part in its multicollinear form, which we trust less, differed from the projected form's by a median of 21%, and had the other sign for 6. In the projected form, second variation came within 10% of self-consistent runs for 56 of the 58 of those that had both."}, "notes": ["The anisotropy is for 0 K, and includes the dipolar energy. We haven't tested the orbital moments against measurements.", "An element's sites are numbered as they come in the structure.", "The remaining notes are on the crystal's structure and ground state.", "r²SCAN can give a metal moments that are too large, or that the real one lacks, and can choose the wrong order."], "structure": {"cell": {"a": 5.372, "c": 25.373}, "sites": [["Sr", "3a", 0, 0, 0], ["Sr", "6c", 0, 0, 0.1402], ["Ni", "6c", 0, 0, 0.333], ["Rh", "3b", 0, 0, 0.5], ["Rh", "18h", 0.1654, 0.8346, 0.4108]], "relaxed_in": "r²SCAN", "starting_structure": "a calculated one from the Alexandria database"}, "values": {"anisotropy_constant_MJ_per_m3": -0.45, "anisotropy_energy_meV_per_magnetic_atom": -0.29, "easy_plane_at_right_angles_to": "c", "direction_is_clear_of_the_k_point_error": true, "orbital_moments_μB": {"spins along c": {"Ni": 0.054, "Rh2": 0.01}, "spins along a": {"Ni": 0.048, "Rh2": 0.023}}}, "ground_state": {"method": "r²SCAN", "program": "dft", "energy_above_hull_meV_per_atom": 23, "magnetic_order": "antiferromagnetic"}, "notes_on_the_results": {"notes": ["In the calculated order, spins are opposed in all of the Ni–Ni pairs at 3.10 Å. The real crystal's pattern can be another.", "Spin–orbit coupling is added to the collinear state by second variation. In r²SCAN the spin moments within atomic spheres are Ni ±0.69, Rh2 ±0.19 μB.", "The spins lie in the plane at right angles to c. Along c they cost 0.294 meV per magnetic atom more, so K = −0.45 MJ/m³, to within about 0.06 from the k-points and how they are summed.", "In meV per magnetic atom, the energy along a less that along c is made of −0.313 from spin–orbit coupling in second variation with smearing, +0.020 from removing the smearing and −0.001 from the dipolar fields between the atoms (without a sample's shape). Half the change in each element's spin–orbit energy is Sr −0.005, Ni +0.014, Rh −0.314. That splits what two elements cause together equally between them, and would add up to the first part if second order were exact.", "Orbital moments are means over a site's atoms, projected on orthogonalised (Löwdin) atomic orbitals, in second variation, and positive where parallel to the atom's spin.", "The dipolar part is summed over the spin density of the run without spin–orbit coupling. It leaves out each atom's field on itself, taking an atom to be all the points that lie nearest to it.", "In its projected form, r²SCAN sees the spin density only along the direction that is being tested, so a tilt of the spins away from that direction has no exchange field.", "The finest k-mesh has 5,292 points. The directions' energies are summed on it by tetrahedra, which have no smearing but converge more slowly with the k-mesh. The density, the spin and orbital moments and the elements' shares have a Gaussian smearing of 0.1 eV. The PAW data and the cutoff, of 528 eV, are the defaults of the DFT code."]}, "run_times": {"this_property": ["r²SCAN single point (12 atoms, 196 k-points, spin-polarised): 49 s on 4 vCPUs (Intel Xeon).", "NumPy and SciPy, dipolar sum over the spin density: 7 s on 4 vCPUs (Intel Xeon).", "r²SCAN single point with force-theorem magnetic anisotropy, continued from the converged state, 2 runs (12 atoms, 196 k-points, spin-polarised): 7.0 min (1,568-point k-mesh for the non-self-consistent bands) and 18 min (5,292-point k-mesh for the non-self-consistent bands) on 4 vCPUs (Intel Xeon).", "Together these used 1.7 vCPU-hours."]}}